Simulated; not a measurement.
{"formula": "RbTl2InCl6", "space_group": "R-3", "property": "spin–orbit splittings at the band edges", "method": {"name": "r²SCAN with spin–orbit coupling", "program": "dft", "known_error": "In our tests on 11 semiconductors with no atom heavier than tellurium, r²SCAN's split-off energies were typically 5% under the measured ones (in Carrier and Wei, arXiv:cond-mat/0403409), while its gaps are usually too narrow, and its spin splittings have had only one test against measurement (Sakano et al., arXiv:1205.3005)."}, "notes": ["The bands, and so the gap, were made self-consistent with spin–orbit coupling, with no atom moved.", "The crystal has an inversion, which with time reversal keeps every level twofold, so no band's spins are split.", "The ground state's gap with the coupling is from another run, whose band edges were sought in another way.", "Coordinates of k are in the reciprocal axes of the conventional cell.", "The remaining notes are on the crystal's structure and ground state.", "Without spin–orbit coupling, the gap in r²SCAN+rVV10 of a halide of Tl or Pb is typically about 10% too narrow."], "structure": {"cell": {"a": 8.035, "c": 16.761}, "sites": [["Rb", "3a", 0, 0, 0], ["Tl", "6c", 0, 0, 0.2647], ["In", "3b", 0, 0, 0.5], ["Cl", "18f", 0.0329, 0.27, 0.5877]], "relaxed_in": "r²SCAN+rVV10", "starting_structure": "a calculated one from the Alexandria database"}, "values": {"r²SCAN_gap_without_the_coupling_eV": 4.17, "r²SCAN_gap_with_the_coupling_eV": 4.11, "valence_top_at": "zone-boundary point k = (0, 0, 1.5)", "conduction_bottom_at": "zone-boundary point k = (0, 0, 1.5)", "valence_spin_splitting_meV": 0, "valence_spin_splitting_coefficient_α_eV_Å": 0, "conduction_spin_splitting_meV": 0, "conduction_spin_splitting_coefficient_α_eV_Å": 0}, "ground_state": {"method": "r²SCAN+rVV10", "program": "dft", "energy_above_hull_meV_per_atom": 43, "magnetic_order": "none"}, "notes_on_the_results": {"notes": ["Without the coupling, neither edge is a threefold level that lies clear of the other bands, so no split-off energy is given.", "The remaining notes are on the crystal's structure and ground state.", "The crystal's relaxation began in space group R3 with 10 atoms in the primitive cell, and ended within 0.03 Å of the higher symmetry of space group R-3."]}, "run_times": {"this_property": ["r²SCAN single point, 2 runs (10 atoms): 12 s (50 k-points) and 17 s (5×5×5 k-mesh) on 4 vCPUs (Intel Xeon).", "r²SCAN single point with band energies, 2 runs (10 atoms, 50 k-points): 11 s (bands at 6 k-points) and 39 s (bands at 47 k-points) on 4 vCPUs (Intel Xeon).", "r²SCAN+SOC single point with band energies (10 atoms, 50 k-points, with a search for the band edges over many further k-points): 19 s on 16 vCPUs (Intel Xeon).", "Together these used 10 vCPU-minutes."]}}